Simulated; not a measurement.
{"formula": "Na2Cr(CO3)(PO4)", "space_group": "P2_1/m", "property": "effective masses", "method": {"name": "r²SCAN+U without spin–orbit coupling or phonons, as the bare bands' conductivity masses, averaged over each edge's carriers at 300 K", "program": "The DFT code and BoltzTraP2 26.3.1"}, "notes": ["A carrier's mass is the harmonic mean over directions.", "The distance to the next band is the least at one k-point, among the states within 0.1 eV of the edge.", "The masses are averaged over magnetic domains.", "The moments are held in their order, which a real crystal may have lost at 300 K. Another order, even of nearly the same energy, can halve or double a heavy mass.", "Values are capped at 50 mₑ. A heavier mass is only rough, and the interpolation's noise can make it far too light.", "These masses can depend strongly on the U, and with the same U two codes differed by a quarter in one of our tests. Real carriers in such a crystal may hop as small polarons, which are left out.", "The remaining notes are on the crystal's structure and ground state.", "In our tests on oxides, the gap in r²SCAN with a U missed measured ones by 0.5 eV on average, and was about as often too wide as too narrow.", "r²SCAN+U can choose the wrong magnetic order, or give one to a crystal that really has none."], "caution": "Some of these results are doubtful; see the notes after them.", "values": {"electron_mass_mₑ": 5.8, "electron_masses_by_direction_mₑ": {"along b": 2.0, "at 3° from the normal to the bc plane": "over 50", "at 3° from c": "over 50"}, "electron_density_of_states_mass_mₑ": 12, "effective_density_of_conduction_states_at_300_K_per_cm3": 1.1e+21, "distance_to_the_next_conduction_band_of_its_spin_eV": 0.0, "hole_mass_mₑ": 38, "hole_masses_by_direction_mₑ": {"along b": 20, "at 3° from a": 39, "at 3° from the normal to the ab plane": "over 50"}, "hole_density_of_states_mass_mₑ": 21, "effective_density_of_valence_states_at_300_K_per_cm3": 2.4e+21, "distance_to_the_next_valence_band_of_its_spin_eV": 0.0}, "structure": {"cell": {"a": 5.14, "b": 6.442, "c": 8.869, "beta": 91.45}, "sites": [["Na", "4f", 0.2376, 0.01, 0.2663], ["Cr", "2e", 0.2128, 0.25, 0.8501], ["C", "2e", 0.2809, 0.25, 0.5818], ["P", "2e", 0.7146, 0.25, 0.0757], ["O", "2e", 0.0525, 0.25, 0.6428], ["O", "2e", 0.3176, 0.25, 0.4445], ["O", "2e", 0.4146, 0.25, 0.0481], ["O", "2e", 0.4695, 0.25, 0.6846], ["O", "2e", 0.8488, 0.25, 0.9224], ["O", "4f", 0.2036, 0.558, 0.8325]], "relaxed_in": "r²SCAN+U (U = 1 eV on Cr)", "starting_structure": "a calculated one from the Materials Project"}, "ground_state": {"method": "r²SCAN+U", "program": "dft", "energy_above_hull_meV_per_atom": 4, "magnetic_order": "antiferromagnetic"}, "notes_on_the_results": {"notes": ["Electrons: 1.98 mₑ along b, 100 at 3° from the normal to the bc plane and 280 at 3° from c, with a harmonic mean of 5.79. Their density-of-states mass, with all bands and valleys, is 12.5 mₑ. At the edge's own wavevector, the next band of its spin lies 0.07 eV higher. Among the states within 0.1 eV of the edge, that vertical distance falls to zero.", "Holes: 20.1 mₑ along b, 39.0 at 3° from a and 280 at 3° from the normal to the ab plane, with a harmonic mean of 38.0. Their density-of-states mass, with all bands and valleys, is 20.8 mₑ. At the edge's own wavevector, the next band of its spin lies 0.05 eV lower. Among the states within 0.1 eV of the edge, that vertical distance falls to zero.", "The magnetic cell is twice as large as the crystal's primitive cell. That folds the bands, so the next band can be the same one, brought from another wavevector."], "on_the_method": {"known_error": "We have no test on magnets or on bands as narrow as its electrons' and holes', whose masses depend strongly on the functional and the U, and whose real carriers often hop as small polarons."}}, "run_times": {"this_property": ["r²SCAN+U single point with band energies, 6 runs (48 atoms, 72 k-points, spin-polarised): from 31 s (bands at 2 k-points) to 7.8 min (bands at 268 k-points) on 16 vCPUs, summing to 24 min.", "BoltzTraP2, band interpolation and Boltzmann transport (48 atoms, 20 bands, 581 irreducible k-points): 8 s on 4 vCPUs (AMD EPYC).", "Together these used 6.3 vCPU-hours."]}}